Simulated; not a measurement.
{"formula": "Cd0.938Sr0.062S", "space_group": "P6_3mc", "property": "random alloy", "of": {"alloy": "Cd1-xSrxS", "x": 0.062}, "method": {"name": "r²SCAN+rVV10 on a special quasirandom cell of 96 atoms, at 0 K and without the entropy of mixing; the gap is HSE06's without spin–orbit coupling, self-consistent on one k-point, plus what a dense mesh adds in the end members, and with degenerate band edges averaged", "program": "The DFT code, and icet 4.0 for the arrangement", "known_error": "In our tests on 14 alloys of tetrahedral semiconductors, the gap (with spin–orbit coupling, where that was calculated) was on average 0.2 eV narrower than the measured one (mostly at low temperature)."}, "notes": ["In our tests two codes' mixing energies differed by up to 1.3 meV per atom, which here would be 0.04 eV in the interaction parameter.", "The cell holds only 3 Sr atoms, so it is a rough stand-in for a random alloy.", "The distances are means over each shared site's 4 nearest atoms."], "values": {"band_gap_eV": 2.31, "band_gap_with_spin_orbit_eV": 2.3, "gap_type": "direct", "valence_top_at": "Γ", "conduction_bottom_at": "Γ", "bowing_at_this_x_eV": null, "end_members_gaps_in_this_structure_eV": {"CdS": 2.23}, "mixing_energy_meV_per_atom": 17.0, "interaction_parameter_eV_per_shared_site": 0.582, "formation_energy_eV_per_atom": -0.864, "density_g_per_cm3": 4.65, "volume_Å3_per_atom": 25.5, "volume_above_vegards_law_percent": -0.2, "mean_nearest_neighbour_distances_Å": {"Cd–S": 2.54, "Sr–S": 2.84}}, "structure": {"cell": {"a": 4.198, "c": 6.683}, "sites": [[{"Cd": 0.938, "Sr": 0.062}, "2b", "1/3", "2/3", 0], ["S", "2b", "1/3", "2/3", 0.3833]], "relaxed_in": "r²SCAN+rVV10", "starting_structure": "one between the relaxed CdS and SrS, both begun in the structure of CdS, which is a measured one from the Crystallography Open Database"}, "ground_state": {"method": "r²SCAN+rVV10", "program": "dft", "energy_above_hull_meV_per_atom": 28}, "notes_on_the_results": {"notes": ["The bowing has no value, since the end members' structures differ too much. Taken as they stand, the gaps would give 0.30 eV.", "In the form that it relaxes to, SrS has a gap of 3.75 eV.", "SrS relaxes far from this structure, into space group P6_3/mmc, and the mixing energy and Vegard's law are taken from that form.", "Among measured and predicted phases the hull is of CdS (P6_3mc) and SrS (Fm-3m), and lies 11 meV per atom below those end members.", "The structure is the supercell's average, in CdS's symmetry, and the atoms lie up to 0.60 Å from its sites. A learned potential took the relaxation's first steps, and DFT finished it.", "The formation energy is relative to hcp Cd, fcc Sr (ferromagnetic in r²SCAN+rVV10, unlike the real metal; the moments lower that metal by about 8 meV per Sr atom) and orthorhombic S₈."]}, "run_times": {"this_property": ["r²SCAN+rVV10 single point, 2 runs (4 atoms): 6 s (144 k-points, spin-polarised) and 7 s (486 k-points) on 4 vCPUs (AMD EPYC).", "r²SCAN+rVV10 relaxation (4 atoms, 144 k-points, 5 steps): 4 s on 4 vCPUs (AMD EPYC 9R45).", "r²SCAN+rVV10 single point with band energies, 2 runs (4 atoms, 144 k-points): 6 s (bands at 3 k-points) and 7 s (bands at 64 k-points) on 4 vCPUs (AMD EPYC).", "The learned potential PET-MAD, first guess at the structure, which DFT may not use (4 atoms): 12 s on 4 vCPUs (AMD EPYC).", "r²SCAN+rVV10 single point, 4 runs (4 atoms): from 6 s (192 k-points) to 9 s (75 k-points, spin-polarised) on 4 vCPUs (AMD EPYC), summing to 29 s.", "r²SCAN+rVV10 relaxation, 5 runs (4 atoms): from 5 s (4×4×4 k-mesh, 2 steps) to 11 s (448 k-points, 3 steps) on 4 vCPUs (AMD EPYC), summing to 40 s.", "r²SCAN+rVV10 relaxation (96 atoms, 2×2×2 k-mesh, 4 steps): 2.5 min on 16 vCPUs (AMD EPYC).", "r²SCAN+rVV10 single point with band energies, 4 runs (4 atoms): from 5 s (100 k-points, bands at 3 k-points) to 8 s (100 k-points, bands at 58 k-points) on 4 vCPUs (AMD EPYC), summing to 23 s.", "r²SCAN+rVV10 single point with band energies (96 atoms, 1 k-point, bands at 1 k-point): 27 s on 16 vCPUs (AMD EPYC).", "The learned potential PET-MAD, relaxations of the shaken end members, with the choice of their supercell (96 atoms): 38 s on 4 vCPUs (AMD EPYC).", "HSE06 single point with band energies, 4 runs (4 atoms, bands at 3 k-points): from 7 s (4×4×4 k-mesh) to 16 s (144 k-points) on 16 vCPUs (AMD EPYC), summing to 52 s.", "icet and the learned potential PET-MAD, search for a special quasirandom structure, and its relaxation to start DFT from (96 atoms): 81 s on 4 vCPUs (AMD EPYC).", "r²SCAN+rVV10+SOC single point with band energies, 2 runs (4 atoms, 24 k-points, bands at 3 k-points): 9 to 10 s each on 4 vCPUs (AMD EPYC).", "HSE06 single point with unfolded bands (96 atoms, 1 k-point, bands at 1 k-point): 14 min on 32 vCPUs (AMD EPYC).", "Together these used 8.7 vCPU-hours.", "Its runs, timed or not, include those on its pure end members."]}}